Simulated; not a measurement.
{"series": "Knocking atoms off Si(100)-(2×1), with one H on each dimer atom, then modified (added HF: 1 in the cell, or 0.8 per nm²), along the normal", "what_changes": "the kicked atoms", "about": "These values are gathered from the members' own records, and the series may have further members that aren't given here. A pair of members is compared in the methods that have both. The methods disagree on it if two put it in opposite orders, each by more than any stated margin, and it's otherwise too close to tell if one is within that margin. Signs are counted likewise. A percentage is null where the mean size is within the margin. Agreement between methods doesn't show that they're right.", "quantities": [{"quantity": "the least kick that takes it off, in eV", "methods_and_checks": ["Molecular dynamics in r²SCAN in VASP, on few k-points, with each threshold found to within 3%. Where surfaces are compared, each has one site, chosen for its few bonds to the host, and beside a foreign atom if any is. It needn't be the easiest site. A group's atoms all get the same velocity, and the threshold for a recoil of just one of them could be quite different. A sample was searched again in other functionals. Three thresholds in r²SCAN were checked against electron-beam damage. A threshold's largest part is the energy to free an atom, which was checked by 24 elements' cohesive energies, without zero-point or spin–orbit terms. In r²SCAN those are a mean of 0.36 eV (6%) off, and the differences between elements 0.51 eV (25%), of which 94% have the right sign. The three thresholds meet the marks that were set beforehand, but those differences miss theirs, of 20%, so a comparison between elemental solids is rough."], "members": [{"member": "F from atom 80, with 1 bond to Si", "r²SCAN": 7.21}, {"member": "H from atom 75, with 1 bond to Si", "r²SCAN": 3.61}, {"member": "SiHF from atom 69, with 2 bonds to Si", "r²SCAN": 5.97}]}, {"quantity": "the frozen removal energy, in eV", "methods_and_checks": ["In VASP, on few k-points. The energy to take the kicked atoms far away with every atom frozen, theirs and the slab's, as single points on the r²SCAN structure. The slab and the free atoms are each neutral, and each the lowest that a few starting spins led to. The other methods start from r²SCAN's electronic states, and only rVV10 has long-range dispersion. Nothing relaxes, so it's more than a desorption energy. It can't be measured."], "members": [{"member": "F from atom 80, with 1 bond to Si", "r²SCAN": 5.96, "r²SCAN+rVV10": 6.0, "PBEsol": 6.33, "RPBE": 5.72, "HSE06": 5.86}, {"member": "H from atom 75, with 1 bond to Si", "r²SCAN": 3.51, "r²SCAN+rVV10": 3.52, "PBEsol": 3.51, "RPBE": 3.35, "HSE06": 3.49}, {"member": "SiHF from atom 69, with 2 bonds to Si", "r²SCAN": 4.46, "r²SCAN+rVV10": 4.67, "PBEsol": 4.39, "RPBE": 3.7, "HSE06": 4.41}], "agreement": {"margin": 0.1, "all methods": {"on_each_member's_sign": {"agree": 3, "disagree": 0}, "on_each_pair's_order": {"agree": 3, "disagree": 0}}, "r²SCAN+rVV10 against r²SCAN": {"on_each_member's_sign": {"agree": 3, "disagree": 0}, "on_each_pair's_order": {"agree": 3, "disagree": 0}, "mean_difference": 0.0867, "mean_absolute_difference_as_percent_of_the_mean_size": 1.9, "mean_absolute_difference_in_changes_between_members_as_percent_of_their_mean_size": 8.2}, "PBEsol against r²SCAN": {"on_each_member's_sign": {"agree": 3, "disagree": 0}, "on_each_pair's_order": {"agree": 3, "disagree": 0}, "mean_difference": 0.1, "mean_absolute_difference_as_percent_of_the_mean_size": 3.2, "mean_absolute_difference_in_changes_between_members_as_percent_of_their_mean_size": 18.0}, "RPBE against r²SCAN": {"on_each_member's_sign": {"agree": 3, "disagree": 0}, "on_each_pair's_order": {"agree": 3, "disagree": 0}, "mean_difference": -0.387, "mean_absolute_difference_as_percent_of_the_mean_size": 8.3, "mean_absolute_difference_in_changes_between_members_as_percent_of_their_mean_size": 24.5}, "HSE06 against r²SCAN": {"on_each_member's_sign": {"agree": 3, "disagree": 0}, "on_each_pair's_order": {"agree": 3, "disagree": 0}, "mean_difference": -0.0567, "mean_absolute_difference_as_percent_of_the_mean_size": 1.2, "mean_absolute_difference_in_changes_between_members_as_percent_of_their_mean_size": 3.3}}}]}